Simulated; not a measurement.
{"film": "amorphous In–Ga–Zn oxide (In:Ga:Zn = 4:1:1)", "defect": "two H in an oxygen vacancy", "series": "Pairs of H in oxygen vacancies in amorphous In–Ga–Zn oxide (In:Ga:Zn = 4:1:1), from site to site", "method": "Plane-wave PAW DFT in our DFT code, at the one k-point (¼, ¼, ¼) and at the film's own fixed lattice. r²SCAN found the structures, with the middle of a smooth cutoff at 330 eV in the searches and then at 540 eV. HSE06, DD-PBE0 and HISS are single points at those structures, at 510 eV. DD-PBE0 has 1/ε∞ = 0.257 of exact exchange, by the film's calculated ε∞, and HISS is a double range-separated hybrid. An even number of electrons was relaxed without spin, and then tested for a lower magnetic state in r²SCAN, but in the hybrids only at saddles with a narrow gap. \"HSE06, relaxed\" is no single point, but has each structure converged again in HSE06. At each charge DFT relaxed starting structures about the site, and for a full shell that stayed there a learned potential proposed more. The lowest form at the site was taken, which needn't be the lowest in the cell. Where hops were searched, it then settled, step by step, into any lower minimum that it reaches with its electrons kept, either over less than 0.2 eV or, if that minimum is no hop away, by a way no higher than its lowest hop. Values are for the settled form unless they say otherwise. At charge 0 only forms with both H on metals were searched, and others may lie lower. At +2, which was searched less widely, the pair is H₂, or one H on metal with a hydroxyl near it. A formation energy has the Fermi level at the conduction edge, counts O from ½O₂ and H from ½H₂ at rest, and has Kumagai and Oba's correction for a charge's images. A level (q/q′) is the Fermi level at which those charges tie. Levels are counted from the same method's conduction edge in the perfect cell, with its atoms at rest, so a negative one is in the gap and a positive one in the band. That edge is at Γ, from a 2×2×2 mesh. Electrons that spread over more than a quarter of the atoms are the band's, and give no value. Atoms' shares and charges, lengths and harmonic wavenumbers are r²SCAN's. A free energy adds the ideal gas and three modes for each atom that comes or goes, and no other change in the film's vibrations or edges. To see whether the glass itself had relaxed, each full shell's form was undone, with any missing O put back in the best of up to 25 holes. A form one hop away wasn't, and may include such a gain. It's the end of one of the lowest few hops, and others may end lower. In, Ga and Zn count as bonded to O within 2.65, 2.35 and 2.5 Å, and to H within 2.45, 2.2 and 2.25. A bond to O is broken or made if it passes that by 0.15 Å on both sides. Coordinates are in Å from the O, the vacant site, the H or the middle of two H.", "film's_making": "The film is modelled by 7 cubic, periodic and stoichiometric cells of 174 atoms, with no surface and no hydrogen of their own. A learned potential cooled each from a melt, at 10 K/ps from 1,900 to 700 K, at no pressure. 1 more of this film's cells was dropped for beginning to crystallise. r²SCAN relaxed the cells to zero pressure, though a cube keeps a shear stress of about 1 GPa, and aged them: it put a vacancy (neutral, and +2) or a proton at each O, or a hydride beside each metal atom, relaxed, undid that and relaxed again, and kept any form that was over 0.04 eV lower with no O–O or metal–metal bond. A wider search can still find lower ones. A sputtered or ALD film isn't made so, and its structure may differ.", "known_errors": "At 34 sites r²SCAN's search was repeated with twice the effort and another seed. Of their 60 forms, 49 kept their energy within 0.05 eV. Seven came out lower, by up to 0.4 eV (about 30% of r²SCAN's gap), and four higher, by up to 0.75. Forms in five compositions were relaxed again in cells eight times as large, in r²SCAN at the lower cutoff and with no new search. Some bare vacancies then gave their electrons to the band, and fell by 0.4 to 1.5 eV (30% of r²SCAN's gap or more), so the small cell can hold forms that a film wouldn't. They were all three neutral ones whose filled level lay within 0.3 eV of the conduction edge, three of 13 from there to 0.7, and seven of nine at +1 within 0.6, but none of 13 deeper forms. With electrons kept at the defect, 39 levels moved by 0.05 eV (root mean square; 4% of that gap), and 81 formation energies by 0.06, but 20 others, in which more than five atoms move over 0.5 Å, by 0.18 (15%). At the same structures, 16 r²SCAN levels differed in VASP by 0.04 eV, and 40 formation energies by 0.07 (root mean squares; 3 and 5% of the gap). From each method's conduction edge, 29 levels lay on average 0.57 eV higher in r²SCAN than in the RPA with G₀W₀'s edge, and 0.40 higher in HSE06 (19 and 14% of G₀W₀'s gap). DD-PBE0's and HISS's differed from the RPA's by 2 and 5% of it (root mean squares), though their gaps are 17% wider.", "lab_check": "We found no measured thermodynamic level or formation energy of this defect in an amorphous film, so those and their trends with composition are unchecked. HSE06's gap of amorphous InGaZnO₄ is 21% under measured ones, and DD-PBE0's and HISS's are 8 to 9% over.", "cell": {"atoms": "In48 Ga12 Zn12 O102", "side_Å": 13.23, "film's_density_g/cm³": 6.37}, "site": "cell 2, site 171 (In3Ga), an O that was chosen at random, apart from its cell's others", "that_O_in_the_perfect_film": {"its_metals_(and_how_many_O_each_has)": "Ga at 2.07 Å (5 O), In at 2.18 Å (6 O), In at 2.19 Å (6 O), In at 2.20 Å (6 O)", "Bader_charge_e": -1.31, "electron's_potential_energy_over_the_mean_at_O_eV": 0.27}, "cell's_gap_eV": {"r²SCAN": 1.15, "HSE06": 2.21, "DD-PBE0": 2.96, "HISS": 3.09, "HSE06, relaxed": 2.27}, "calculated_static_permittivity_in_the_correction": 14.0, "charges": [{"charge": "+2", "starting_structures": "31, of which 2 went to another place or bonding", "hydrogen_is": "one H on metal and a hydroxyl", "hydrogen": [{"nearest_O_Å": 2.645, "its_metals": "In at 2.05 Å (5 O), In at 2.14 Å (5 O), In at 2.22 Å (5 O)", "other_H_Å": 3.311, "Bader_charge_e": -0.52}, {"nearest_O_Å": 0.982, "next_O_Å": 1.84, "between_those_O_Å": 2.81, "nearest_O's_metals": "In at 2.16 Å (5 O), In at 2.18 Å (5 O)", "other_H_Å": 3.311, "Bader_charge_e": 0.59}], "from_the_chosen_site_Å": 1.81, "film's_change": {"furthest_move": "O by 0.75 Å", "move_over_0.5_Å": "2 O and 1 Zn", "bonds_broken": "2 In–O and 1 Zn–O", "bonds_made": "2 Zn–O"}, "atoms_within_3.5_Å_xyz": "O 1.26 -0.59 0.12; H -0.79 1.44 -0.25; H 0.79 -1.44 0.25; In 0.35 0.84 1.47; O -0.80 -0.71 -1.86; In 1.25 -0.25 -2.04; In -2.36 0.54 -1.21; O -1.21 0.04 2.53; O -0.45 -2.80 0.36; Ga -0.78 -2.48 -1.44; O 1.98 2.13 0.62; In -1.63 -1.84 1.84; O -2.91 -0.94 0.33; O 1.54 1.75 -2.31; O 2.03 0.17 2.71; Ga 1.41 2.96 -0.95; O -0.31 2.80 1.98", "H's_wavenumbers_cm⁻¹": [3368, 1144, 1089, 896, 766, 709], "formation_energy_eV": {"r²SCAN": 1.84, "HSE06": 1.8, "DD-PBE0": 2.46, "HISS": 2.59, "HSE06, relaxed": 1.89}, "of_which_the_images'_correction_in_r²SCAN_eV": 0.36, "to_add_for_a_free_energy_eV": {"for its O, against 0.2 bar of O₂": {"100 °C": -0.39}, "for its H, against 0.05 bar of H₂": {"100 °C": 0.73}, "note": "Those two gases can't be in equilibrium together. In H₂, water sets a far lower potential for O, which wasn't calculated."}}, {"charge": "+1", "starting_structures": "2, of which 2 gave electrons to the conduction band", "no_form": "r²SCAN found none here, and the hybrids weren't tried."}, {"charge": "0", "starting_structures": "39, of which 23 went to another place or bonding", "hydrogen_is": "two H on metals", "hydrogen": [{"nearest_O_Å": 2.393, "its_metals": "In at 2.09 Å (5 O), In at 2.18 Å (5 O), In at 2.18 Å (5 O)", "other_H_Å": 3.47, "Bader_charge_e": -0.52}, {"nearest_O_Å": 2.399, "its_metals": "Ga at 1.62 Å (4 O), In at 2.17 Å (5 O)", "other_H_Å": 3.47, "Bader_charge_e": -0.46}], "from_the_chosen_site_Å": 1.69, "film's_change": {"furthest_move": "O by 0.46 Å", "bonds_made": "1 In–O"}, "H's_wavenumbers_cm⁻¹": [1726, 1054, 857, 822, 745, 660], "formation_energy_eV": {"r²SCAN": 4.29, "HSE06": 4.16, "DD-PBE0": 4.16, "HISS": 4.45, "HSE06, relaxed": 4.14}, "a_lower_form_one_hop_away": {"hop": "H moves among the metals", "barrier_in_r²SCAN_eV": 0.53, "formation_energy_eV": {"r²SCAN": 3.96, "HSE06": 3.74, "DD-PBE0": 3.74, "HISS": 3.95, "HSE06, relaxed": 3.75}}, "formation_energy_at_the_chosen_site,_before_it_settles_eV": {"r²SCAN": 4.63, "HSE06": 4.44, "DD-PBE0": 4.44, "HISS": 4.63, "HSE06, relaxed": 4.43}, "to_add_for_a_free_energy_eV": {"for its O, against 0.2 bar of O₂": {"100 °C": -0.39}, "for its H, against 0.05 bar of H₂": {"100 °C": 0.59, "250 °C": 0.83}, "note": "Those two gases can't be in equilibrium together. In H₂, water sets a far lower potential for O, which wasn't calculated."}}], "level_(+2/0)_from_the_conduction_edge_eV": {"r²SCAN": 1.22, "HSE06": 1.18, "DD-PBE0": 0.85, "HISS": 0.93, "HSE06, relaxed": 1.13}, "that_level_with_the_lower_forms_one_hop_away_eV": {"r²SCAN": 1.06, "HSE06": 0.97, "DD-PBE0": 0.64, "HISS": 0.68, "HSE06, relaxed": 0.93}, "stable_charge_at_the_conduction_edge,_before_any_hop": {"r²SCAN": "+2", "HSE06": "+2", "DD-PBE0": "+2", "HISS": "+2", "HSE06, relaxed": "+2"}, "those_methods_agree_on_it": true, "formation_energy_of_this_site's_vacancy_with_no_H,_before_any_settling_elsewhere,_by_charge_eV": {"+2": {"r²SCAN": 2.53, "HSE06": 2.57, "DD-PBE0": 3.24, "HISS": 3.5, "HSE06, relaxed": 2.64}}, "energy_of_filling_it_from_H₂,_for_each_H,_with_electrons_at_the_conduction_edge_eV": {"from charge +2 to 0": {"r²SCAN": 1.05, "HSE06": 0.94, "DD-PBE0": 0.6, "HISS": 0.57, "HSE06, relaxed": 0.9}}, "notes": ["At charge 0, it settled outside the places or the bonding that were searched, and the values are for where it went."], "note_on_the_runs": "A run of rough relaxations has up to four, with the time of all and the steps of the longest.", "run_times": ["rough r²SCAN relaxations of a search, in our DFT code, 24 runs (174 to 175 atoms): 57 to 659 s each on 8 vCPUs (AMD EPYC, Intel Xeon).", "relaxations with a learned potential, and not DFT, 2 runs (175 atoms): 8 to 10 s each on one shared H100.", "r²SCAN relaxation and single point, in our DFT code, 4 runs (174 to 175 atoms): 250 to 314 s each on 8 vCPUs (AMD EPYC).", "single points in HSE06, DD-PBE0, HISS, with the search for lower states, in our DFT code, 4 runs (174 to 175 atoms): 42 to 53 s each on one H200.", "HSE06 relaxation and single point, in our DFT code, 4 runs (174 to 175 atoms): 22 to 33 s each on one H200.", "r²SCAN force constants by finite differences, in our DFT code, 3 runs (174 to 175 atoms): 244 to 757 s each on 8 vCPUs (AMD EPYC).", "the molecule O₂ in each method, in our DFT code (2 atoms): 58 s on one H200.", "the molecule H₂ in each method, in our DFT code (2 atoms): 136 s on one H200.", "single points in r²SCAN, HSE06, DD-PBE0, HISS, with the search for lower states, in our DFT code (174 atoms): 131 s on one H200.", "single points in HSE06, with the search for lower states, in our DFT code (174 atoms): 41 s on one H200."]}